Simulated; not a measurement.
{"formula": "Ba2SrHf2O7", "space_group": "I4/mmm", "property": "spin–orbit splittings at the band edges", "method": {"name": "r²SCAN with spin–orbit coupling", "program": "dft", "known_error": "In our tests on 11 semiconductors with no atom heavier than tellurium, r²SCAN's split-off energies were typically 5% under the measured ones (in Carrier and Wei, arXiv:cond-mat/0403409), while its gaps are usually too narrow, and its spin splittings have had only one test against measurement (Sakano et al., arXiv:1205.3005)."}, "notes": ["The bands, and so the gap, were made self-consistent with spin–orbit coupling, with no atom moved.", "The crystal has an inversion, which with time reversal keeps every level twofold, so no band's spins are split.", "Coordinates of k are in the reciprocal axes of the conventional cell.", "The remaining notes are on the crystal's structure and ground state.", "The gap in r²SCAN is typically 20 to 30% too narrow, by our tests."], "values": {"r²SCAN_gap_without_the_coupling_eV": 4.16, "r²SCAN_gap_with_the_coupling_eV": 4.16, "valence_top_at": "zone-boundary point k = (0.5, 0.5, 0)", "conduction_bottom_at": "zone-boundary point k = (0, 0, 1)", "valence_spin_splitting_meV": 0, "valence_spin_splitting_coefficient_α_eV_Å": 0, "conduction_spin_splitting_meV": 0, "conduction_spin_splitting_coefficient_α_eV_Å": 0}, "structure": {"cell": {"a": 4.145, "c": 21.689}, "sites": [["Ba", "4e", 0, 0, 0.1856], ["Sr", "2a", 0, 0, 0], ["Hf", "4e", 0, 0, 0.4048], ["O", "2b", 0, 0, 0.5], ["O", "4e", 0, 0, 0.3082], ["O", "8g", 0, 0.5, 0.093]], "relaxed_in": "r²SCAN", "starting_structure": "a calculated one from the Alexandria database"}, "ground_state": {"method": "r²SCAN", "program": "dft", "energy_above_hull_meV_per_atom": 36, "magnetic_order": "none"}, "notes_on_the_results": {"notes": ["Without the coupling, neither edge is a threefold level that lies clear of the other bands, so no split-off energy is given."]}, "run_times": {"this_property": ["r²SCAN+SOC single point with band energies (12 atoms, 64 k-points, with a search for the band edges over many further k-points): 26 s on 16 vCPUs (AMD EPYC)."]}}